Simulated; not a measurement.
{"formula": "C14H10CdO6", "space_group": "P2/c", "property": "Bader charges", "method": {"name": "r²SCAN+rVV10, with Bader's analysis of the density", "program": "our DFT code", "known_error": "In our tests on over 100 crystals, our DFT code's and VASP's mean charges of an element differed by 0.01 e in the median, and by about 0.3 e at most, in perchlorates, where our DFT code's match a calculation with all the electrons."}, "notes": ["Sites are numbered by element in the order of the structure's list, and are given only where an element's atoms differ by 0.05 e or more.", "A Bader charge is not an oxidation state: in a salt it's usually smaller, and in an alloy it also counts how the atoms share the space.", "Our own script averages the atoms' charges, and gives any maximum of the density on a bond between two like atoms of a non-metal or metalloid to those atoms.", "The remaining notes are on the crystal's structure and ground state.", "The gap in r²SCAN+rVV10 is typically 20 to 30% too narrow, by our tests."], "values": {"mean_charges_e": {"Cd": 1.42, "H": 0.19, "C": 0.29, "O": -1.25}, "charges_of_unlike_sites_e": {"H1": 0.64, "H2": 0.09, "H3": 0.09, "H4": 0.09, "H5": 0.06, "C1": 1.65, "C2": 0.0, "C3": 0.0, "C4": -0.03, "C5": 0.01, "C6": -0.02, "C7": 0.45, "O1": -1.27, "O2": -1.18, "O3": -1.28, "O4": -1.23}, "mean_basin_volumes_Å3": {"Cd": 15.1, "H": 5.3, "C": 9.8, "O": 16.3}}, "structure": {"cell": {"a": 14.211, "b": 6.393, "c": 6.914, "beta": 101.05}, "sites": [["Cd", "2e", 0, 0.1537, 0.25], ["H", "4g", 0.0357, 0.4019, 0.849], ["H", "4g", 0.1782, 0.4655, 0.124], ["H", "4g", 0.3254, 0.0715, 0.4598], ["H", "4g", 0.334, 0.3607, 0.7476], ["H", "4g", 0.4815, 0.1055, 0.0814], ["C", "4g", 0.15, 0.0743, 0.9695], ["C", "4g", 0.242, 0.1837, 0.0377], ["C", "4g", 0.2446, 0.3858, 0.1152], ["C", "4g", 0.3279, 0.0834, 0.0246], ["C", "4g", 0.3313, 0.4835, 0.1855], ["C", "4g", 0.4148, 0.1811, 0.0925], ["C", "4g", 0.4164, 0.3787, 0.1783], ["O", "2e", 0, 0.5031, 0.25], ["O", "2f", 0.5, 0.4848, 0.25], ["O", "4g", 0.0707, 0.171, 0.966], ["O", "4g", 0.1511, 0.1127, 0.4121]], "relaxed_in": "r²SCAN+rVV10", "starting_structure": "a measured one from the Crystallography Open Database"}, "ground_state": {"method": "r²SCAN+rVV10", "program": "our DFT code", "energy_above_hull_meV_per_atom": 184, "magnetic_order": "none"}, "notes_on_the_results": {"notes": ["The remaining notes are on the crystal's structure and ground state.", "Its volume ends 7% smaller than in the measured structure from which it began. The calculation leaves out thermal and zero-point expansion."]}, "run_times": {"this_property": ["Our DFT code, r²SCAN+rVV10 single point with Bader charges (62 atoms, 72 k-points): 41 s on 16 vCPUs (AMD EPYC)."]}}